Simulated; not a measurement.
{"formula": "AgAu8Zn6", "space_group": "R-3", "property": "orbital make-up of the electronic states", "method": {"name": "r²SCAN, with Löwdin's projections of the states", "program": "our DFT code", "known_error": "In our tests on 61 crystals, our DFT code and VASP agreed within 0.05 eV on a centre and 1 point on a share nine times in ten, but another choice of orbitals often changes a share by 10 to 60% of itself, and typically moves a centre by 0.1 eV, or by 0.3 for an early metal's d and 0.7 for a metal's p."}, "notes": ["Our DFT code projects the states on free atoms' orbitals, made orthogonal by Löwdin's method, and our own script averages over energy, so counts and shares are approximate.", "A shell's centre is the mean energy of the middle 80% of its filled states, over all its element's atoms, and its marks are the means around their 10% and 90% points. Its count includes its share of the bonds, so a formally empty shell has one too.", "In our tests against measurement (in arXiv:1505.05245 and arXiv:2007.11150), r²SCAN put the d states of Zn and Cd 1.6 to 3.2 eV too high.", "Energies are from the Fermi level, and states are counted down to −12 eV, or −17 for Zn 3d. A shell may have gaps between its marks, so its centre is a mean and needn't be a level. Weight in a distant band can pull a mark far out, and the centre too.", "Densities of states are of both spins, and are converged to about 5%, except beside narrow peaks and in dips. Those at the Fermi level are averaged over about 0.1 eV, so beside a steep edge they take in its tail.", "These states are calculated without spin–orbit coupling, which would split Au 5d."], "caution": "Some of these results are doubtful; see the notes after them.", "structure": {"cell": {"a": 7.512, "c": 15.891}, "sites": [["Ag", "3a", 0, 0, 0], ["Au", "6c", 0, 0, 0.3824], ["Au", "18f", 0.0059, 0.3036, 0.118], ["Zn", "18f", 0.0055, 0.2984, 0.2834]], "relaxed_in": "r²SCAN", "starting_structure": "a calculated one from the Alexandria database"}, "values": {"filled_shells": {"Ag 4d": {"electrons_per_atom": 9.9, "centre_eV": -4.98, "lower_mark_eV": -6.4, "upper_mark_eV": -3.6}, "Au 5d": {"electrons_per_atom": 9.8, "centre_eV": -4.65, "lower_mark_eV": -6.6, "upper_mark_eV": -3.2}, "Zn 3d": {"electrons_per_atom": 10.0, "centre_eV": -7.69, "lower_mark_eV": -8.1, "upper_mark_eV": -6.6}}, "states_at_the_fermi_level_per_eV_per_atom": 0.27, "mean_states_per_eV_per_atom_in_ranges_from_the_fermi_level": {"−1.5 to 0 eV": 0.28, "−0.3 to 0 eV": 0.29, "0 to 0.3 eV": 0.26, "0 to 1.5 eV": 0.26}, "shares_at_the_fermi_level_percent": {"Au 5d": 13, "Zn 3d": 1, "Ag 4d": 1, "the rest": 86}, "states_at_the_fermi_level_per_eV_per_atom_of_its_element": {"Ag 4d": 0.034, "Au 5d": 0.064, "Zn 3d": 0.006}}, "ground_state": {"method": "r²SCAN", "program": "our DFT code", "energy_above_hull_meV_per_atom": 52, "magnetic_order": "none"}, "notes_on_the_results": {"notes": ["Within 1.5 eV of the Fermi level the density of states, per eV and atom and averaged over about 0.1 eV, is highest (0.31) at −0.70 eV. Within 1.5 eV of the Fermi level it is lowest (0.23) at the upper end of that range.", "The rest of the states lies in shells that aren't named, such as most elements' outer s, or in no orbital, as between the atoms. At the Fermi level it is so large that the named shells are a poor description. Most metals' empty p shells aren't projected on, so their neighbours' counts and shares take in part of that weight."]}, "run_times": {"this_property": ["Our DFT code, r²SCAN single point with density of states (15 atoms, 6×6×6 k-mesh, 11×11×11 k-mesh for the density of states): 87 s on 16 vCPUs (Intel Xeon)."]}}